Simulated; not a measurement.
{"formula": "Ti3IrSe8", "space_group": "R-3m", "property": "orbital make-up of the electronic states", "method": {"name": "r²SCAN+rVV10, with Löwdin's projections of the states", "program": "our DFT code", "known_error": "In our tests on 61 crystals, our DFT code and VASP agreed within 0.05 eV on a centre and 1 point on a share nine times in ten, but another choice of orbitals often changes a share by 10 to 60% of itself, and typically moves a centre by 0.1 eV, or by 0.3 for an early metal's d and 0.7 for a metal's p."}, "notes": ["Our DFT code projects the states on free atoms' orbitals, made orthogonal by Löwdin's method, and our own script averages over energy, so counts and shares are approximate.", "A shell's centre is the mean energy of the middle 80% of its filled states, over all its element's atoms, and its marks are the means around their 10% and 90% points. Its count includes its share of the bonds, so a formally empty shell has one too.", "Energies are from the Fermi level, and states are counted down to −12 eV, or −17 for Ti 3d and Se 4p. A shell may have gaps between its marks, so its centre is a mean and needn't be a level. Weight in a distant band can pull a mark far out, and the centre too.", "Densities of states are of both spins, and are converged to about 5%, except beside narrow peaks and in dips. Those at the Fermi level are averaged over about 0.1 eV, so beside a steep edge they take in its tail.", "The rest of the states lies in shells that aren't named, such as most elements' outer s, or in no orbital, as between the atoms. Most metals' empty p shells aren't projected on, so their neighbours' counts and shares take in part of that weight.", "These states are calculated without spin–orbit coupling, which would split Ir 5d and Se 4p."], "structure": {"cell": {"a": 6.932, "c": 19.068}, "sites": [["Ti", "9d", 0.5, 0, 0.5], ["Ir", "3b", 0, 0, 0.5], ["Se", "6c", 0, 0, 0.2486], ["Se", "18h", 0.165, 0.835, 0.5817]], "relaxed_in": "r²SCAN+rVV10", "starting_structure": "a calculated one from the Alexandria database"}, "values": {"filled_shells": {"Ti 3d": {"electrons_per_atom": 2.7, "centre_eV": -2.8, "lower_mark_eV": null, "upper_mark_eV": -1.0}, "Ir 5d": {"electrons_per_atom": 7.6, "centre_eV": -3.04, "lower_mark_eV": -5.0, "upper_mark_eV": -0.5}, "Se 4p": {"electrons_per_atom": 4.4, "centre_eV": -3.0, "lower_mark_eV": -5.1, "upper_mark_eV": -1.0}}, "states_at_the_fermi_level_per_eV_per_atom": 0.37, "mean_states_per_eV_per_atom_in_ranges_from_the_fermi_level": {"−1.5 to 0 eV": 0.56, "−0.3 to 0 eV": 0.35, "0 to 0.3 eV": 0.27, "0 to 1.5 eV": 0.55}, "shares_at_the_fermi_level_percent": {"Se 4p": 59, "Ti 3d": 24, "Ir 5d": 15, "the rest": 3}, "states_at_the_fermi_level_per_eV_per_atom_of_its_element": {"Ti 3d": 0.36, "Ir 5d": 0.65, "Se 4p": 0.32}}, "ground_state": {"method": "r²SCAN+rVV10", "program": "our DFT code", "energy_above_hull_meV_per_atom": 59, "magnetic_order": "none"}, "notes_on_the_results": {"notes": ["Part of Ti 3d lies far down, among the s bands, which pull its lower mark down to −7.2 eV, so that isn't given as a value.", "Within 1.5 eV of the Fermi level the density of states, per eV and atom and averaged over about 0.1 eV, is highest (1.26) at +1.15 eV. Within 1.5 eV of the Fermi level it is lowest (0.064) at +0.30 eV."]}, "run_times": {"this_property": ["Our DFT code, r²SCAN+rVV10 single point with density of states (12 atoms, 6×6×6 k-mesh, 12×12×12 k-mesh for the density of states): 34 s on 16 vCPUs (AMD EPYC)."]}}